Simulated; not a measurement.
{"formula": "CsTlPbBr6", "space_group": "P312", "property": "electric field gradients and quadrupole couplings", "method": {"name": "r²SCAN+rVV10", "program": "dft", "known_error": "In our tests on 74 crystals, 83 quadrupole couplings of various elements lay typically 10% from the measured ones, and within 25% four times in five, though small ones can be far off."}, "notes": ["The gradients are for atoms at rest. Vzz is the tensor's principal value of largest size. A coupling is the size of eQVzz/h, for the isotope's tabulated quadrupole moment Q (Stone, IAEA, INDC(NDS)-0833, 2021).", "Spin–orbit coupling is left out, which can move the gradients at and beside Tl and Pb. In our tests it moved some heavy elements' by next to nothing, and Bi's in Bi₂Se₃ by over half.", "We haven't compared a gradient at Tl and Pb with measurement, so the known error doesn't cover it.", "The remaining notes are on the crystal's structure and ground state.", "The gap of a halide in r²SCAN+rVV10 is typically 25 to 35% too narrow, by our tests."], "structure": {"cell": {"a": 7.585, "c": 7.463}, "sites": [["Cs", "1a", 0, 0, 0], ["Tl", "1d", "1/3", "2/3", 0.5], ["Pb", "1f", "2/3", "1/3", 0.5], ["Br", "6l", 0.0255, 0.3917, 0.2782]], "relaxed_in": "r²SCAN+rVV10", "starting_structure": "a calculated one from the Alexandria database"}, "values": {"sites": {"Cs": {"Vzz_1e21_V_per_m2": -1.66, "asymmetry": 0.0, "isotope": "133Cs", "quadrupole_coupling_size_MHz": 0.137, "highest_NQR_line_MHz": 0.029}, "Tl": {"Vzz_1e21_V_per_m2": -1.87, "asymmetry": 0.0}, "Pb": {"Vzz_1e21_V_per_m2": 2.71, "asymmetry": 0.0}, "Br": {"Vzz_1e21_V_per_m2": 25.2, "asymmetry": 0.63, "Vzz_axis": "towards a neighbouring Tl", "isotope": "79Br", "quadrupole_coupling_size_MHz": 188, "highest_NQR_line_MHz": 100.0}}}, "ground_state": {"method": "r²SCAN+rVV10", "program": "dft", "energy_above_hull_meV_per_atom": 65, "magnetic_order": "none"}, "notes_on_the_results": {"notes": ["By Löwdin's projections, Br's p orbital along the axis of Vzz holds 1.63 electrons, and the two across it 1.86 each on average. These counts move charge from anions to cations, so they compare only between sites with like neighbours, and to about 0.03 electron. In our tests such counts followed large changes of a gradient, but not always those of about 10%."]}, "run_times": {"this_property": ["r²SCAN+rVV10 single point with electric field gradients (9 atoms, 5×5×5 k-mesh): 30 s on 4 vCPUs (Intel Xeon).", "r²SCAN+rVV10 single point (9 atoms, 5×5×5 k-mesh): 31 s on 4 vCPUs (Intel Xeon).", "Together these used 4.1 vCPU-minutes."]}}